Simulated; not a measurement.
{"formula": "Tl3SbS4", "space_group": "P-1", "property": "Seebeck coefficient against doping and temperature", "of": {"carriers": "holes"}, "method": {"name": "Boltzmann equation at a constant relaxation time, on HSE06's bands with spin–orbit coupling, as our own script fitted them to its levels and r²SCAN's", "program": "The DFT code and BoltzTraP2 26.3.1", "known_error": "In our only tests with gaps over 1 eV in r²SCAN, on three oxides and TiCoSb, whose gaps reach 2.2 eV, it fell short of all 14 measured coefficients, typically by a third. Our checks add no k-points between the lines that a note describes, so a value can occasionally be off by several times what they show, above all where many bands cross near an edge, as in a supercell."}, "notes": ["Each mass is that of one parabolic band with as many holes and the same conductivity or Seebeck coefficient.", "The values without an axis are for grains of all orientations side by side. In so low a symmetry the axes are the conductivity's principal ones, which are found anew at each doping and temperature.", "While one sign of carrier conducts, the coefficient depends on how the relaxation time changes with energy, and not on its length. The second set of values has scattering in proportion to the density of states, which in doped crystals missed measurements by more, nearly always falling short, and sometimes had the wrong sign.", "The highest power factor is sought among the dopings of 10¹⁷ to 10²¹ per cm³ that give the coefficient the carriers' own sign, and leave the Fermi level within 0.5 eV of the gap.", "Doping only moves the Fermi level in the static crystal's bands, which is crude at 10²¹ per cm³. Phonon drag and polarons are left out, and whether the crystal can be so doped or so heated isn't calculated.", "The remaining notes are on the crystal's structure and ground state.", "A measured crystal that otherwise matches it is reported with a distortion to a lower symmetry, which the calculated one lacks.", "The gap in r²SCAN+rVV10 is typically 20 to 30% too narrow, by our tests."], "structure": {"cell": {"a": 6.261, "b": 6.353, "c": 11.623, "alpha": 94.55, "beta": 98.6, "gamma": 103.88}, "sites": [["Tl", "2i", 0.0409, 0.0566, 0.2875], ["Tl", "2i", 0.2281, 0.7766, 0.006], ["Tl", "2i", 0.291, 0.7611, 0.4867], ["Sb", "2i", 0.442, 0.4784, 0.7567], ["S", "2i", 0.1866, 0.5456, 0.2289], ["S", "2i", 0.2444, 0.3135, 0.5683], ["S", "2i", 0.2816, 0.2978, 0.9037], ["S", "2i", 0.4433, 0.8485, 0.7732]], "relaxed_in": "r²SCAN+rVV10", "starting_structure": "a measured one from the Crystallography Open Database"}, "values": {"net_doping_per_cm3": [1e+18, 1e+19, 1e+20, 1e+21], "seebeck_coefficient_microvolt_per_K": {"300 K": [577, 379, 186, 47], "600 K": [653, 455, 259, 87], "900 K": [699, 501, 304, 120]}, "seebeck_coefficient_with_scattering_by_density_of_states_microvolt_per_K": {"300 K": [540, 343, 154, 13], "600 K": [611, 412, 216, 38], "900 K": [652, 454, 257, 70]}, "seebeck_coefficient_by_axis_microvolt_per_K": {"best conducting": {"300 K": [578, 380, 186, 45], "600 K": [650, 452, 256, 81], "900 K": [693, 495, 298, 111]}, "second": {"300 K": [581, 383, 189, 47], "600 K": [657, 459, 262, 88], "900 K": [700, 502, 305, 117]}, "third": {"300 K": [557, 360, 171, 57], "600 K": [655, 458, 265, 126], "900 K": [729, 531, 337, 172]}}, "conductivity_over_relaxation_time_1e18_per_ohm_m_s": {"300 K": [0.032, 0.32, 3.1, 22], "600 K": [0.027, 0.27, 2.6, 20], "900 K": [0.022, 0.21, 2.1, 17]}, "conductivity_over_relaxation_time_by_axis_1e18_per_ohm_m_s": {"best conducting": {"300 K": [0.053, 0.53, 5.2, 38], "600 K": [0.044, 0.44, 4.3, 32], "900 K": [0.035, 0.35, 3.4, 26]}, "second": {"300 K": [0.034, 0.34, 3.3, 24], "600 K": [0.029, 0.29, 2.8, 21], "900 K": [0.024, 0.24, 2.3, 18]}, "third": {"300 K": [0.0091, 0.09, 0.81, 5.0], "600 K": [0.0069, 0.069, 0.66, 5.3], "900 K": [0.006, 0.06, 0.59, 5.3]}}, "undoped_seebeck_coefficient_microvolt_per_K": {"900 K": -430}, "undoped_seebeck_coefficient_with_scattering_by_density_of_states_microvolt_per_K": {"900 K": -914}, "undoped_seebeck_coefficient_by_axis_microvolt_per_K": {"best conducting": {"900 K": -338}, "second": {"900 K": -740}, "third": {"900 K": -234}}, "undoped_conductivity_over_relaxation_time_1e18_per_ohm_m_s": {"900 K": 6.6e-05}, "undoped_conductivity_over_relaxation_time_by_axis_1e18_per_ohm_m_s": {"best conducting": {"900 K": 8.1e-05}, "second": {"900 K": 6e-05}, "third": {"900 K": 5.7e-05}}, "undoped_carriers_of_each_sign_per_cm3": {"900 K": 940000000000000.0}, "fermi_level_below_the_valence_band_top_eV": {"300 K": [-0.11, -0.05, 0.02, 0.17], "600 K": [-0.28, -0.16, -0.03, 0.15], "900 K": [-0.47, -0.29, -0.11, 0.12]}, "conductivity_mass_in_electron_masses": {"300 K": [0.88, 0.88, 0.91, 1.3], "600 K": [1.1, 1.1, 1.1, 1.4], "900 K": [1.3, 1.3, 1.3, 1.7]}, "seebeck_mass_in_electron_masses": {"300 K": [1.9, 1.9, 1.8, 1.6], "600 K": [1.7, 1.7, 1.7, 1.5], "900 K": [1.6, 1.6, 1.6, 1.5]}, "highest_power_factor_over_relaxation_time_1e10_W_per_m_K2_s": {"300 K": 11, "600 K": 21, "900 K": 28}, "doping_at_that_power_factor_per_cm3": {"300 K": 1e+20, "600 K": 3e+20, "900 K": 4e+20}, "seebeck_coefficient_at_that_power_factor_microvolt_per_K": {"300 K": 164, "600 K": 170, "900 K": 181}, "gap_of_these_bands_eV": 1.9}, "ground_state": {"method": "r²SCAN+rVV10", "program": "dft", "energy_above_hull_meV_per_atom": 0, "magnetic_order": "none"}, "notes_on_the_results": {"notes": ["The bands are r²SCAN's, corrected by a fit to HSE06's own levels at 37 k-points. Near the edges the fit misses a point that is left out of it by about 3 meV, on average.", "The bands have a gap of 1.90 eV, against a gap of 1.51 eV in r²SCAN with spin–orbit coupling.", "Within 0.3 eV of their top, the valence bands have maxima at a point near k = (0.38, 0.38, 0.03) (2 valleys) and at a point near k = (0.45, −0.25, 0.03) (2 valleys, 0.22 eV lower). Here k is in the reciprocal axes of the conventional cell. Valleys with a barrier of under 15 meV between them count as one. Where two bands cross, the interpolation can make the crossing look like a valley.", "The sums count the calculated bands' states within 1.2 eV of the band edges, with BoltzTraP2's limit on the Fermi function's argument (fd._FD_XMAX) set to 60. For the second set, our script finds the mean squared velocity at each energy in bins of 0.005 meV, on up to eight randomly shifted k-meshes.", "BoltzTraP2 interpolated the bands from 2,651 k-points that symmetry leaves distinct, and misses further points near the edges by about 1 meV. The crystal's lattice planes lie up to 11.4 Å apart, so each k-point near a band edge was put on a line of 16 across the zone, at right angles to those planes. As a check, the sums were repeated with lines of half as many, and with a Fourier series that is smoother from one line to the next, each time with other random shifts. That changes the given tables of Seebeck coefficients and conductivities by 2% or less, with a coefficient's size taken as at least 86 μV/K and at most 500.", "The undoped values hang on the gap, and the coefficient above all on the assumption that electrons and holes have the same relaxation time. At 900 K they hold only for a perfect crystal, since a real one's defects can outnumber so few carriers. At 300 and 600 K so few carriers cross the gap that they aren't given.", "The remaining notes are on the crystal's structure and ground state.", "The crystal's relaxation began in space group P1 with 16 atoms in the primitive cell, and ended within 0.03 Å of the higher symmetry of space group P-1."]}, "run_times": {"this_property": ["r²SCAN single point (16 atoms, 24 k-points): 23 s on 4 vCPUs (AMD EPYC).", "r²SCAN single point (16 atoms, 100 k-points): 18 s on 16 vCPUs (AMD EPYC).", "r²SCAN single point with band energies, 3 runs (16 atoms, 24 k-points): from 13 s (bands at 30 k-points) to 31 s (bands at 115 k-points) on 16 vCPUs (AMD EPYC), summing to 68 s.", "r²SCAN+SOC single point with band energies, 9 runs (16 atoms, 24 k-points): from 45 s (bands at 7 k-points) to 1.9 min (bands at 74 k-points) on 16 vCPUs, summing to 12 min.", "Gaussian-process model of a hybrid's correction to the bands, 3 runs: 4 to 5 s each on 4 vCPUs, summing to 13 s.", "HSE06+SOC single point with band energies, 3 runs (16 atoms, 12 k-points, light settings): from 2.7 min to 6.4 min (both of those: bands at 9 k-points) on 32 vCPUs (Intel Xeon), summing to 13 min.", "r²SCAN+SOC single point with band energies, 23 runs (16 atoms, 24 k-points): from 1.9 min (bands at 94 k-points) to 9.3 min (bands at 93 k-points) on 16 vCPUs (Intel Xeon), summing to 83 min.", "BoltzTraP2, band interpolation and Boltzmann transport, 3 runs (16 atoms, 13 bands): from 18 s (1,327 irreducible k-points) to 62 s (2,651 irreducible k-points) on 4 vCPUs (AMD EPYC), summing to 2.0 min.", "BoltzTraP2, band interpolation and search for valleys (16 atoms, 13 bands, 501 irreducible k-points): 4 s on 4 vCPUs (AMD EPYC).", "Together these used 33 vCPU-hours."]}}